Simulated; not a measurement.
{"formula": "AcNbON2", "space_group": "P4mm", "property": "refractive index and optical absorption", "method": {"name": "r²SCAN by independent particles, moved to HSE06's gap, without excitons, local fields, phonons or spin–orbit coupling", "program": "dft", "known_error": "In our tests on 54 crystals with direct gaps over 1.2 eV, it missed the refractive index measured below the gap by 3% on average, while Abbe numbers were about a quarter too high, and absorption near the edge was often only half the measured."}, "caution": "Some of these results are doubtful; see the notes after them.", "structure": {"cell": {"a": 4.1, "c": 4.166}, "sites": [["Ac", "1a", 0, 0, 0], ["Nb", "1b", 0.5, 0.5, 0.4677], ["O", "1b", 0.5, 0.5, 0.9291], ["N", "2c", 0.5, 0, 0.4072]], "relaxed_in": "r²SCAN", "starting_structure": "a calculated one from the Alexandria database"}, "values": {"refractive_index_at_long_wavelengths": 3.16, "electronic_permittivity": 10.0, "refractive_index_at_589_nm": 3.11, "refractive_index_at_589_nm_by_polarisation": {"across c": 3.32, "along c": 2.67}, "birefringence_at_long_wavelengths": 0.885, "birefringence_at_589_nm": 0.65, "abbe_number": null, "onset_of_direct_absorption_at_1_per_μm_eV": 1.39, "onset_above_band_gap_eV": 0.7, "onset_of_direct_absorption_at_10_per_μm_eV": 1.46, "direct_absorption_at_589_nm_per_μm": 10, "efficiency_of_an_ideal_solar_cell_0.5_μm_thick_by_direct_absorption_percent": 12.3}, "ground_state": {"method": "r²SCAN", "program": "dft", "energy_above_hull_meV_per_atom": 0, "magnetic_order": "none"}, "notes_on_the_results": {"notes": ["Every transition is moved up by 0.52 eV, which makes the least direct gap 1.39 eV, as in HSE06. The band gap in HSE06 is 0.69 eV, and without phonons nothing is absorbed between the two.", "The transition across r²SCAN's least direct gap, at Z, is allowed: its Kane energy 2|p|²/m is 3.16 eV, as a mean over polarisations (4.7 across c and 0.00 along c). That is summed over the 2 transitions within about 0.03 eV of the lowest.", "Some polarisation reaches 1 per μm at 1.39 eV, and at 2.82 eV all of them do, a spread of 1.42 eV. By axis, it is first reached at 1.39 eV across c and 2.82 eV along c.", "Up to 8 eV, the mean ε₂, smoothed by 0.1 eV, has peaks of 5.8 at 1.6 eV and 9.9 at 4.7 eV.", "Light of 589 nm lies above the direct gap, so the index there is the real part of a complex one, which we haven't tested and which can change fast with the wavelength. The mean index rises by 0.1880 from 656 to 486 nm, for an Abbe number of 11.2, which doesn't count, since the crystal absorbs at or near those wavelengths.", "Sunlight (AM1.5G) offers 60.8 mA/cm² above the band gap of 0.69 eV, of which a film 500 nm thick on a mirror, with no reflection at its front, absorbs 33.1 by direct transitions. With only the radiative loss of a perfect absorber with that gap, a film's efficiency would be 12.3%. With so indirect a gap a real film also absorbs with a phonon's help, as silicon does, and could be far more efficient.", "Spin–orbit coupling, which is left out, narrows the least direct gap by 0.07 eV, and may move the onsets by as much.", "The onsets share the error of HSE06's gap. In our tests on 27 semiconductors to which it gave under 1 eV, HSE06 missed the measured gap by 0.2 eV on average.", "The remaining notes are on the crystal's structure and ground state.", "In r²SCAN, a gap as narrow as this crystal's is often half the real one, or less."]}, "run_times": {"this_property": ["HSE06 single point with band energies (5 atoms, 250 k-points, bands at 4 k-points): 15 s on 16 vCPUs (AMD EPYC).", "HSE06 single point (5 atoms, 250 k-points): 9 s on 16 vCPUs (Intel Xeon).", "r²SCAN single point with independent-particle optics, 2 runs (5 atoms, 432 k-points): 9 s (1 k-point for the optics, 25 empty bands) and 1.7 min (33 empty bands, k·p interpolation between the k-points) on 4 vCPUs (Intel Xeon).", "Together these used 14 vCPU-minutes."]}}